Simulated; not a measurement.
{"series": "Loss of F from WFₙCl₆₋ₙ as a radical, in the gas", "what_changes": "the number of F ligands, n", "about": "These values are gathered from the members' own records, and the series may have further members that aren't given here. A pair of members is compared in the methods that have both. The methods disagree on it if two put it in opposite orders, each by more than any stated margin, and it's otherwise too close to tell if one is within that margin. Signs are counted likewise. A percentage is null where the mean size is within the margin. Agreement between methods doesn't show that they're right.", "quantities": [{"quantity": "the reaction's enthalpy at 298 K, in kJ/mol", "methods_and_checks": ["Single points, in Gaussian bases, on PBE0-D3(BJ) structures, with shared vibrational and spin–orbit terms. CCSD(T) is in a triple-zeta basis, with MP2's correction to quadruple zeta. A member may never have been made. The check that follows covers only the members that are marked as within it. On 30 measured transition metals' bond enthalpies (nearly all to F, Cl or methyl, and none of them to Zr or Hf), ωB97M-V is off by a mean of 18 kJ/mol (4.8%), and passes the marks that were set beforehand."], "members": [{"member": "WFCl5", "note": "It's within the check. WCl5 has a degenerate ground state, whose spin–orbit lowering (about 13 kJ/mol to first order) is treated only roughly, and may be missed in part or wholly. Every method shares that error.", "ωB97M-V": 345.8, "PBE0-D3(BJ)": 359.2, "r²SCAN-D4": 400.9, "ωB97M(2)": 362.6, "CCSD(T)": 358.8}, {"member": "WF2Cl4", "note": "It's within the check.", "ωB97M-V": 362.5, "PBE0-D3(BJ)": 373.4, "r²SCAN-D4": 415.5, "ωB97M(2)": 378.1, "CCSD(T)": 376.0}, {"member": "WF3Cl3", "note": "It's within the check.", "ωB97M-V": 379.1, "PBE0-D3(BJ)": 388.3, "r²SCAN-D4": 430.5, "ωB97M(2)": 394.7, "CCSD(T)": 392.4}, {"member": "WF4Cl2", "note": "It's within the check.", "ωB97M-V": 409.3, "PBE0-D3(BJ)": 416.5, "r²SCAN-D4": 459.7, "ωB97M(2)": 422.8, "CCSD(T)": 421.9}, {"member": "WF5Cl", "note": "It's within the check.", "ωB97M-V": 437.1, "PBE0-D3(BJ)": 442.9, "r²SCAN-D4": 486.6, "ωB97M(2)": 450.4, "CCSD(T)": 449.8}, {"member": "WF6", "note": "It's within the check. ωB97M-V is 6% from this reaction's measured enthalpy, which is 508 kJ/mol by the data of Hildenbrand, J. Chem. Phys. 62, 3074 (1975), abstract; McBride, Zehe and Gordon, NASA/TP-2002-211556, Table B1; Standard Thermodynamic Properties of Chemical Substances, CRC Handbook (2000). Either may be at fault.", "ωB97M-V": 477.9, "PBE0-D3(BJ)": 481.4, "r²SCAN-D4": 525.3, "ωB97M(2)": 490.4, "CCSD(T)": 492.6}], "agreement": {"margin": 4.0, "all methods": {"on_each_member's_sign": {"agree": 6, "disagree": 0}, "on_each_pair's_order": {"agree": 15, "disagree": 0}}, "PBE0-D3(BJ) against ωB97M-V": {"on_each_member's_sign": {"agree": 6, "disagree": 0}, "on_each_pair's_order": {"agree": 15, "disagree": 0}, "mean_difference": 8.33, "mean_absolute_difference_as_percent_of_the_mean_size": 2.1, "mean_absolute_difference_in_changes_between_members_as_percent_of_their_mean_size": 7.3}, "r²SCAN-D4 against ωB97M-V": {"on_each_member's_sign": {"agree": 6, "disagree": 0}, "on_each_pair's_order": {"agree": 15, "disagree": 0}, "mean_difference": 51.1, "mean_absolute_difference_as_percent_of_the_mean_size": 12.7, "mean_absolute_difference_in_changes_between_members_as_percent_of_their_mean_size": 5.5}, "ωB97M(2) against ωB97M-V": {"on_each_member's_sign": {"agree": 6, "disagree": 0}, "on_each_pair's_order": {"agree": 15, "disagree": 0}, "mean_difference": 14.5, "mean_absolute_difference_as_percent_of_the_mean_size": 3.6, "mean_absolute_difference_in_changes_between_members_as_percent_of_their_mean_size": 3.3}, "CCSD(T) against ωB97M-V": {"on_each_member's_sign": {"agree": 6, "disagree": 0}, "on_each_pair's_order": {"agree": 15, "disagree": 0}, "mean_difference": 13.3, "mean_absolute_difference_as_percent_of_the_mean_size": 3.3, "mean_absolute_difference_in_changes_between_members_as_percent_of_their_mean_size": 1.4}}}, {"quantity": "the length of the bond that breaks, in Å", "methods_and_checks": ["Relaxed in PBE0-D3(BJ), in the DFT code. On 33 measured gas-phase bond lengths, PBE0-D3(BJ) is off by a mean of 0.009 Å (0.5%), and passes the marks that were set beforehand."], "members": [{"member": "WFCl5", "PBE0-D3(BJ)": 1.85}, {"member": "WF2Cl4", "PBE0-D3(BJ)": 1.84}, {"member": "WF3Cl3", "PBE0-D3(BJ)": 1.846}, {"member": "WF4Cl2", "PBE0-D3(BJ)": 1.836}, {"member": "WF5Cl", "PBE0-D3(BJ)": 1.839}, {"member": "WF6", "PBE0-D3(BJ)": 1.831}]}]}